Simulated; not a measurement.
{"formula": "AgRhO2", "space_group": "R-3m", "property": "point defect", "of": {"defect": "interstitial H"}, "method": {"name": "DD-RSH-CAM supercell at one k-point, with the atoms held where r²SCAN left them after a search in PBEsol, and corrected for its size", "program": "VASP 6.6.1, with our DFT code for the band gap and the permittivities, and pydefect 0.10.1 for the correction", "known_error": "Hydrogen's levels were 0.13 eV from measured ones on average in eight semiconductors."}, "notes": ["Charges from +1 to −1 were calculated, in a supercell of 72 atoms whose images lie 9.9 Å apart. There, at one mean-value k-point, away from Γ, VASP relaxed eleven defect structures with PBEsol, and then, with r²SCAN, the best at each charge that the defect held. A relaxation stops, often at its first step in the second functional, once it is predicted to gain under 4 meV more in the first or 8 meV in the second, and that gain is counted. One that runs out of steps may have up to 50 meV left. The size correction (after Kumagai and Oba) uses a static permittivity of 11.8 to 12.4 by axis.", "VASP then ran DD-RSH-CAM on three of the defect's structures and on the perfect cell, with the atoms held. Those are the states that were stable in r²SCAN or might become so, and the hybrid hasn't tested any other charge. The valence-band top is the perfect cell's highest level, moved by r²SCAN's step from its k-point to the true top, and the gap of 2.4 eV is DD-RSH-CAM's by our DFT code. DD-RSH-CAM's share of exact exchange falls from 100% at short range to 10% at long range, which is the inverse of the crystal's electronic permittivity, and is half way between at 0.3 Å. Where a band edge is made of d levels whose shell isn't full, DD-RSH-CAM's gap can be far too wide: by 1 to 3 eV in the monoxides from MnO to NiO (Liu et al., 2020, J. Phys.: Condens. Matter 32, 015502). In our tests it is 0.7 eV too wide in TiO₂, whose shell is empty, and in LiCoO₂, whose cobalt has no moment, it is 6.5 eV where HSE06 gives 4.2.", "This method has missed carriers that trap themselves on low-spin Co in its oxides, so it may miss one on Rh here, and a level near a band edge may in truth be deeper.", "Only its likeliest places were calculated, so a lower one may have been missed. Only the nearest neighbours are listed, so longer bonds may be left out.", "The remaining notes are on the crystal's structure and ground state.", "r²SCAN puts Cu's and Ag's filled d levels too high, so such a compound's gap is typically 0.8 to 1.5 eV too narrow, and can close."], "caution": "Some of these results are doubtful; see the notes after them.", "structure": {"cell": {"a": 3.075, "c": 18.684}, "sites": [["Ag", "3a", 0, 0, 0], ["Rh", "3b", 0, 0, 0.5], ["O", "6c", 0, 0, 0.1126]], "relaxed_in": "r²SCAN", "starting_structure": "a calculated one from the Materials Project"}, "values": {"host_band_gap_eV": 2.42, "stable_charges": [1, -1], "transition_levels": [{"charges": "+1/-1", "above_valence_band_eV": 1.86, "below_conduction_band_eV": 0.56}]}, "ground_state": {"method": "r²SCAN", "program": "our DFT code", "energy_above_hull_meV_per_atom": 0, "magnetic_order": "none"}, "notes_on_the_results": {"notes": ["As the Fermi level rises through the gap, the defect's charge goes from +1 to −1. (+1/−1) lies 1.86 eV above the valence-band top and 0.56 eV below the conduction-band bottom. It takes more than one electron at once (negative U), and there the charge 0 lies 0.15 eV higher.", "Counting from the valence-band top, the study from r²SCAN's energies, in HSE06's gap of 2.1 eV, has (+1/−1) at 1.79 eV. That puts (+1/−1) 0.32 eV below HSE06's conduction-band bottom. Not all of that study's levels are settled.", "At a charge of +1, it has 1 O at 0.99 Å. At a charge of −1, it has 3 Ag at 1.83 to 1.86 Å.", "At a charge of +1, DD-RSH-CAM leaves a force of 0.7 eV/Å, net of any in the perfect cell, on an atom, so that state might gain up to some tenths of an eV by relaxing."]}, "run_times": {"this_property": ["Our DFT code, r²SCAN DFPT permittivity and Born charges with their ground state (4 atoms, 400 k-points, further k-points of its own for the field's response): 21 s on 4 vCPUs (AMD EPYC).", "Our DFT code, RPA@r²SCAN dielectric matrix at one q-point with its ground state (4 atoms, 16 k-points, 458 empty bands, 150 eV screening cutoff): 4 s on 4 vCPUs (AMD EPYC).", "Our DFT code, DD-RSH-CAM single point (4 atoms, 432 k-points): 20 s on 16 vCPUs (AMD EPYC).", "Our DFT code, DD-RSH-CAM's screened stand-in single point with band energies (4 atoms, 432 k-points, bands at 4 k-points): 47 s on 16 vCPUs (AMD EPYC).", "Our DFT code, r²SCAN single point (4 atoms, 256 k-points): 4 s on 4 vCPUs (AMD EPYC).", "Our DFT code, HSE06 single point with band energies (4 atoms, 432 k-points, bands at 4 k-points): 52 s on 16 vCPUs (AMD EPYC).", "Our DFT code, r²SCAN single point with band energies (4 atoms, 432 k-points, bands at 4 k-points): 4 s on 4 vCPUs (AMD EPYC).", "Our DFT code, r²SCAN DFPT Γ-point phonons, permittivity and Born charges with their ground state (4 atoms, 400 k-points, further k-points of its own for the field's response): 33 s on 4 vCPUs (Intel Xeon).", "pydefect, finite-size charge corrections, 13 runs: 2 to 3 s each on 4 vCPUs, summing to 36 s.", "Its runs, timed or not, include those on the perfect crystal, and the semilocal search for the defect's structures."]}}